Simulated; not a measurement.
{"series": "Si(CH3)(OH)*, on the clean faces of conductors", "what_changes": "the face", "about": "These values are gathered from the members' own records, and the series may have further members that aren't given here. A pair of members is compared in the methods that have both. The methods disagree on it if two put it in opposite orders, each by more than any stated margin, and it's otherwise too close to tell if one is within that margin. Signs are counted likewise. A percentage is null where the mean size is within the margin. Agreement between methods doesn't show that they're right.", "quantities": [{"quantity": "the energy of CH4(g) + SiH4(g) + H2O(g) → Si(CH3)(OH)* + 3 H2(g), in eV", "methods_and_checks": ["Plane-wave PAW DFT. rev-vdW-DF2 made the structures and vibrations, from starts that learned potentials proposed, and r²SCAN+rVV10, optB88-vdW and RPBE are single points on those structures. optB88-vdW is close kin to rev-vdW-DF2, so their agreement shows little, and RPBE has no dispersion, so it binds large fragments too weakly. A star marks what is adsorbed. Each fragment is alone in its cell on a clean face, where a film that grows is crowded and rough. Energies are electronic, with no zero-point energy unless they say so. Against 9 binding energies of H, O and small molecules on Ru, Rh and Ir, derived from measurements, the mean absolute error was 0.33 eV (29% of the mean size) in rev-vdW-DF2, 0.49 (43%) in r²SCAN+rVV10, 0.33 (29%) in optB88-vdW and 0.29 (25%) in RPBE. In rev-vdW-DF2, all of them were too strong. RPBE's error is mostly that of NH₃ and two alkanes, which it binds too weakly or not at all. In rev-vdW-DF2, 7 differences between them of over 0.2 eV (0.61 on average) were 25% off, and 100% had the right sign. So rev-vdW-DF2 missed our pass mark (0.2 eV and 25%, with differences under 50% off and 85% right in sign). Trends between faces are barely tested. No measured case had a halogen, a precursor or a large ligand, or was on Mo or a compound."], "members": [{"member": "Mo(110)", "rev-vdW-DF2": -2.05, "r²SCAN+rVV10": -2.21, "optB88-vdW": -2.01, "RPBE": -1.06}, {"member": "Ru(0001)", "rev-vdW-DF2": -2.28, "r²SCAN+rVV10": -2.5, "optB88-vdW": -2.23, "RPBE": -1.27}, {"member": "W(110)", "rev-vdW-DF2": -2.14, "r²SCAN+rVV10": -2.37, "optB88-vdW": -2.08, "RPBE": -1.26}], "agreement": {"margin": 0.05, "all methods but RPBE": {"on_each_member's_sign": {"agree": 3, "disagree": 0}, "on_each_pair's_order": {"agree": 3, "disagree": 0}}, "all methods": {"on_each_member's_sign": {"agree": 3, "disagree": 0}, "on_each_pair's_order": {"agree": 2, "disagree": 0, "too_close_to_tell": 1}}, "r²SCAN+rVV10 against rev-vdW-DF2": {"on_each_member's_sign": {"agree": 3, "disagree": 0}, "on_each_pair's_order": {"agree": 3, "disagree": 0}, "mean_difference": -0.203, "mean_absolute_difference_as_percent_of_the_mean_size": 9.4, "mean_absolute_difference_in_changes_between_members_as_percent_of_their_mean_size": 30.4}, "optB88-vdW against rev-vdW-DF2": {"on_each_member's_sign": {"agree": 3, "disagree": 0}, "on_each_pair's_order": {"agree": 3, "disagree": 0}, "mean_difference": 0.05, "mean_absolute_difference_as_percent_of_the_mean_size": 2.3, "mean_absolute_difference_in_changes_between_members_as_percent_of_their_mean_size": 8.7}, "RPBE against rev-vdW-DF2": {"on_each_member's_sign": {"agree": 3, "disagree": 0}, "on_each_pair's_order": {"agree": 2, "disagree": 0, "too_close_to_tell": 1}, "mean_difference": 0.96, "mean_absolute_difference_as_percent_of_the_mean_size": 44.5, "mean_absolute_difference_in_changes_between_members_as_percent_of_their_mean_size": 56.5}}}]}